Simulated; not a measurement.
{"formula": "Na3Ga(HPO4)(PO4)(OH)", "space_group": "C2/m", "property": "electronic permittivity and Born charges", "method": {"name": "HSE06 perturbation theory, with the ions held, on the structure from r²SCAN", "program": "dft", "known_error": "In our tests of HSE06 on 19 crystals without moments, the electronic permittivity was typically 2% from the measured one, and at worst 35% too low, but no tested crystal was molecular or hydrogen-bonded."}, "notes": ["The indices and the reflectance, at normal incidence, hold well below the gap and above the vibrations, and the polarisability is by Clausius and Mossotti's relation. A single permittivity is a mean over directions, and the single index and the reflectance follow from the mean electronic permittivity. The principal indices are listed lowest first, and the birefringence is their spread.", "Tensors have x along a and y in the plane of a and b, and a Born tensor is that of the atom at its site's listed position, with a row for each direction of the field. An element's sites are numbered in the structure's order.", "The structure's stability wasn't tested in HSE06.", "The remaining notes are on the crystal's structure and ground state.", "The gap in r²SCAN is typically 20 to 30% too narrow, by our tests."], "values": {"electronic_permittivity": 2.36, "refractive_index": 1.53, "principal_refractive_indices": [1.522, 1.528, 1.554], "birefringence": 0.032, "reflectance_below_the_gap": 0.045, "electronic_polarisability_Å3_per_formula_unit": 14.3, "electronic_permittivity_tensor": [[2.4, 0, 0.04], [0, 2.34, 0], [0.04, 0, 2.33]], "born_charges_e": [{"site": "Na1", "mean": 1.08, "tensor": [[1.03, 0.03, -0.05], [0.04, 1.05, -0.14], [-0.01, -0.2, 1.16]]}, {"site": "Na2", "mean": 1.07, "tensor": [[1.14, 0, 0.05], [0, 1.06, 0], [0.01, 0, 1.02]]}, {"site": "Na3", "mean": 1.12, "tensor": [[1.11, 0, -0.02], [0, 1.11, 0], [-0.04, 0, 1.15]]}, {"site": "Ga", "mean": 3.23, "tensor": [[3.12, 0.03, 0.18], [-0.13, 3.51, 0.52], [-0.06, 0.27, 3.07]]}, {"site": "H1", "mean": 0.83, "tensor": [[1.24, 0, 0.73], [0, 0.31, 0], [0.77, 0, 0.94]]}, {"site": "H2", "mean": 0.43, "tensor": [[0.34, 0, -0.02], [0, 0.49, 0], [-0.05, 0, 0.46]]}, {"site": "P1", "mean": 3.3, "tensor": [[3.49, 0, 0.19], [0, 3.25, 0], [0.49, 0, 3.15]]}, {"site": "P2", "mean": 3.24, "tensor": [[3.35, 0, -0.23], [0, 3.21, 0], [0.04, 0, 3.16]]}, {"site": "O1", "mean": -1.6, "tensor": [[-2.38, 0, -0.03], [0, -1.05, 0], [-0.22, 0, -1.37]]}, {"site": "O2", "mean": -1.51, "tensor": [[-1.38, 0, -0.45], [0, -0.85, 0], [-0.37, 0, -2.3]]}, {"site": "O3", "mean": -1.43, "tensor": [[-1.01, 0, 0], [0, -1.99, 0], [0.07, 0, -1.29]]}, {"site": "O4", "mean": -1.51, "tensor": [[-1.28, 0, -0.19], [0, -1.15, 0], [-0.33, 0, -2.1]]}, {"site": "O5", "mean": -1.53, "tensor": [[-2.31, 0, -0.07], [0, -1.14, 0], [0.01, 0, -1.13]]}, {"site": "O6", "mean": -1.7, "tensor": [[-1.65, 0.48, 0.37], [0.49, -1.99, -0.6], [0.34, -0.51, -1.45]]}, {"site": "O7", "mean": -1.67, "tensor": [[-1.58, -0.53, -0.41], [-0.48, -1.91, -0.4], [-0.49, -0.48, -1.51]]}]}, "structure": {"cell": {"a": 15.384, "b": 7.151, "c": 7.031, "beta": 96.48}, "sites": [["Na", "4e", 0.25, 0.25, 0], ["Na", "4h", 0, 0.2358, 0.5], ["Na", "4i", 0.3873, 0, 0.789], ["Ga", "4f", 0.25, 0.25, 0.5], ["H", "4i", 0.0588, 0, 0.893], ["H", "4i", 0.189, 0, 0.6827], ["P", "4i", 0.1188, 0, 0.2015], ["P", "4i", 0.3799, 0, 0.2743], ["O", "4i", 0.0269, 0, 0.2605], ["O", "4i", 0.117, 0, 0.974], ["O", "4i", 0.2411, 0, 0.6179], ["O", "4i", 0.3332, 0, 0.072], ["O", "4i", 0.4786, 0, 0.2829], ["O", "8j", 0.147, 0.3227, 0.6148], ["O", "8j", 0.17, 0.178, 0.2648]], "relaxed_in": "r²SCAN", "starting_structure": "a calculated one from the Materials Project"}, "ground_state": {"method": "r²SCAN", "program": "dft", "energy_above_hull_meV_per_atom": 0, "magnetic_order": "none"}, "run_times": {"this_property": ["HSE06 single point (34 atoms, 6 k-points): 23 s on 16 vCPUs (Intel Xeon).", "HSE06 DFPT permittivity and Born charges with their ground state (34 atoms, 6 k-points, further k-points of its own for the field's response): 1.9 min on 16 vCPUs (Intel Xeon).", "Together these used 37 vCPU-minutes."]}}